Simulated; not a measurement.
{"formula": "GdH2", "space_group": "Fm-3m", "property": "magnetic ground state among collinear orders", "method": {"name": "r²SCAN", "program": "dft", "known_error": "On compounds whose moments are Gd's in our tests, it told rightly whether a magnet has a net moment or is an antiferromagnet in 74 of 88, and gave a net moment to 14 of the 68 antiferromagnets. Its competing phases and elements may have used one too. Put on one zero, their energies agreed within 0.13 meV per atom in nine of ten, but about one magnetic run in fifty ended in another state."}, "notes": ["The moments are spins alone, and a site's is that within a sphere whose radius is about 0.4 of its atom's shortest bond.", "r²SCAN can choose the wrong magnetic order in a metal."], "caution": "Some of these results are doubtful; see the notes after them.", "structure": {"cell": {"a": 5.288}, "sites": [["Gd", "4a", 0, 0, 0], ["H", "8c", 0.25, 0.25, 0.25]], "relaxed_in": "r²SCAN", "starting_structure": "a measured one from the Crystallography Open Database"}, "values": {"magnetic_order": "antiferromagnetic", "kind_of_order_is_decided_in_this_method": true, "net_moment_μB_per_formula_unit": 0.0, "site_moments_μB": {"Gd": [6.93, -6.93]}, "list_of_orders": [{"order": "the ground state's order (spins opposed in half of the Gd–Gd pairs at 3.74 Å and all at 5.29 Å)", "energy_meV_per_magnetic_atom": -17.3}, {"order": "spins opposed in 2/3 of the Gd–Gd pairs at 3.74 Å and none at 5.29 Å", "energy_meV_per_magnetic_atom": -6.5}, {"order": "spins opposed in 1/3 of the Gd–Gd pairs at 3.74 Å and 1/3 at 5.29 Å", "energy_meV_per_magnetic_atom": -3.9}, {"order": "spins opposed in 2/3 of the Gd–Gd pairs at 3.74 Å and 1/3 at 5.29 Å", "energy_meV_per_magnetic_atom": -2.0}, {"order": "parallel spins", "energy_meV_per_magnetic_atom": 0}]}, "measured": ["The measured magnetic order is antiferromagnetic, at low temperature (quoted by Tereshina et al., Scientific Reports, 2016).", "A real order can be non-collinear, or repeat over a longer distance than any of the few arrangements that are calculated."], "ground_state": {"method": "r²SCAN", "program": "dft", "energy_above_hull_meV_per_atom": 0}, "notes_on_the_results": {"notes": ["By their coarse meshes of k-points, the list's energies can be several meV off.", "Spins are opposed in half of the Gd–Gd pairs at 3.74 Å and in all at 5.29 Å. The spins form alternating (111) layers, 3.1 Å apart.", "This is the lowest state found from five collinear starts. The list's distances and energies, per Gd, are from rougher runs with fewer k-points, on the structure relaxed from parallel spins. With the two compared states relaxed and with the full k-points, this state lies 16.4 meV per Gd below parallel spins.", "In its magnetic order, a distortion strains the crystal by up to 0.3%, which is averaged out in the structure that is given."]}}